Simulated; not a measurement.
{"formula": "InSb", "space_group": "F-43m", "property": "point defect", "of": {"defect": "C on Sb's site"}, "method": {"name": "HSE06 supercell at one k-point, with the atoms relaxed from where r²SCAN+rVV10 left them after a search in PBEsol, and corrected for its size, with r²SCAN+rVV10's changes of energy in a larger supercell of 128 atoms", "program": "VASP 6.6.1, with our DFT code for the band gap and the permittivities, and pydefect 0.10.1 for the correction", "known_error": "Only two deep acceptors' levels were checked, which were 0.06 and 0.13 eV deeper than measured; those tests had no larger supercell and no relaxation in the hybrid."}, "notes": ["Only the nearest neighbours are listed, so longer bonds may be left out.", "A shallow level's depth isn't the hybrid's own, since the model takes its mass and permittivity from the study in r²SCAN.", "The remaining notes are on the crystal's structure and ground state.", "With spin–orbit coupling a gap in r²SCAN+rVV10 is usually too narrow, so it needn't be nearer the real one than the gap without."], "caution": "Some of these results are doubtful; see the notes after them.", "values": {"host_band_gap_eV": 0.36, "stable_charges": [0, -1], "transition_levels": [{"charges": "0/-1", "above_valence_band_eV": 0.02, "below_conduction_band_eV": 0.35, "kind": "shallow acceptor"}]}, "structure": {"cell": {"a": 6.521}, "sites": [["In", "4a", 0, 0, 0], ["Sb", "4c", 0.25, 0.25, 0.25]], "relaxed_in": "r²SCAN+rVV10", "starting_structure": "a measured one from the Crystallography Open Database"}, "ground_state": {"method": "r²SCAN+rVV10", "program": "our DFT code", "energy_above_hull_meV_per_atom": 0, "magnetic_order": "none"}, "notes_on_the_results": {"notes": ["Charges from +1 to −1 were calculated, in a supercell of 54 atoms whose images lie 13.8 Å apart. There, at one mean-value k-point, away from Γ, VASP relaxed eight defect structures with PBEsol, and then, with r²SCAN+rVV10, the best at each charge that the defect held. A relaxation stops, often at its first step in the second functional, once it is predicted to gain under 4 meV more in the first or 8 meV in the second, and that gain is counted. One that runs out of steps may have up to 50 meV left. The size correction (after Kumagai and Oba) uses a static permittivity of 16.0, from our DFT code's perturbation theory with r²SCAN. That functional gives this crystal a direct gap of only 0.12 eV, so the permittivity is a rough one, from a coarse k-mesh that avoids the points of high symmetry.", "VASP then relaxed the perfect cell and four of the defect's structures in HSE06, on the same lattice but without dispersion forces. The perfect cell's atoms hardly moved. The valence-band top is the perfect cell's highest level, moved by r²SCAN's step from its k-point to the true top, and the gap of 0.4 eV is HSE06's by our DFT code. Spin–orbit coupling is left out, and may narrow that gap by up to a few tenths of an eV.", "With r²SCAN+rVV10, VASP also relaxed the states that are stable or nearly so in a larger supercell, of 128 atoms whose images lie 18.4 Å apart, and corrected them likewise. That changed their energies by −0.20 eV at −1. HSE06 wasn't run in that cell, and its energies at those charges are given the same changes.", "As the Fermi level rises through the gap, the defect's charge goes from 0 to −1. (0/−1) is shallow: no deeper state of its hole was found, and a hydrogen-like model with a calculated band mass of 0.31 free-electron masses binds it by roughly 0.017 eV. No positive state was found to be stable in the gap.", "Counting from the valence-band top, the study from r²SCAN+rVV10's energies, in the same gap, has (0/−1) shallow, about 0.017 eV from the valence-band top by a hydrogen-like model.", "At a charge of −1, it has 4 In at 2.29 Å, where Sb had 4 In at 2.82 Å.", "The defect's own relaxation in HSE06 gained 0.04 eV at +1, 0.03 eV at 0 and 0.01 eV at −1.", "These further numbers aren't settled. Another state at a charge of 0 isn't counted, since some of the charge is in a band. If it is counted, then by HSE06's own states, at +1, 0 and −1, (0/−1) lies 0.10 eV inside the valence band. The energy of so spread a hole depends on the cell. At its one k-point, the perfect crystal's highest filled level lies 0.11 eV below the valence-band top, and the hole gains up to 0.07 eV by exchange with itself.", "The remaining notes are on the crystal's structure and ground state.", "In r²SCAN+rVV10, a gap as narrow as this crystal's is often half the real one, or less."]}, "run_times": {"this_property": ["Our DFT code, r²SCAN single point, 2 runs (2 atoms): 3 s (8×8×8 k-mesh) and 7 s (5×5×5 k-mesh) on 4 vCPUs (Intel Xeon).", "Our DFT code, r²SCAN single point with band energies, 4 runs (2 atoms, 7×7×7 k-mesh): from 4 s (bands at 4 k-points) to 12 s (bands at 2 k-points) on 4 vCPUs (Intel Xeon), summing to 30 s.", "Our DFT code, HSE06 single point (2 atoms, 6×6×6 k-mesh): 5 s on 16 vCPUs (Intel Xeon).", "Our DFT code, HSE06 single point with band energies, 3 runs (2 atoms, 6×6×6 k-mesh, bands at 2 k-points): 9 to 46 s each on 16 vCPUs (Intel Xeon), summing to 65 s.", "Our DFT code, r²SCAN DFPT permittivity and Born charges with their ground state (2 atoms, 5×5×5 k-mesh): 37 s on 4 vCPUs (Intel Xeon).", "Our DFT code, r²SCAN DFPT Γ-point phonons with their ground state (2 atoms, 5×5×5 k-mesh): 40 s on 4 vCPUs (Intel Xeon).", "pydefect, finite-size charge corrections, 10 runs: 2 to 3 s each on 4 vCPUs (AMD EPYC), summing to 25 s.", "Its runs, timed or not, include those on the perfect crystal, and the semilocal search for the defect's structures."]}}